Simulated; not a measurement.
{"formula": "K2FeCl4", "space_group": "P2_1", "property": "effective masses", "method": {"name": "r²SCAN+U+rVV10 without spin–orbit coupling or phonons, as the bare bands' conductivity masses, averaged over each edge's carriers at 300 K", "program": "The DFT code and BoltzTraP2 26.3.1"}, "notes": ["A carrier's mass is the harmonic mean over directions.", "The distance to the next band is the least at one k-point, among the states within 0.1 eV of the edge.", "The moments are held in their order, which a real crystal may have lost at 300 K. Another order, even of nearly the same energy, can halve or double a heavy mass.", "Values are capped at 50 mₑ. A heavier mass is only rough, and the interpolation's noise can make it far too light.", "These masses can depend strongly on the U, and with the same U two codes differed by a quarter in one of our tests. Real carriers in such a crystal may hop as small polarons, which are left out.", "Coordinates of k are in the reciprocal axes of the conventional cell.", "The remaining notes are on the crystal's structure and ground state.", "In our tests on five chlorides and bromides, the gap in r²SCAN with a U was up to 1.5 eV too narrow.", "r²SCAN+U+rVV10 can choose the wrong magnetic order, or give one to a crystal that really has none.", "With a U, an order of the d orbitals can distort a crystal far more than it really does."], "caution": "Some of these results are doubtful; see the notes after them.", "values": {"electron_mass_mₑ": "over 50", "electron_masses_by_direction_mₑ": {"along b": "over 50", "at 2° from [10−1]": "over 50", "at 14° from [101]": "over 50"}, "electron_density_of_states_mass_mₑ": 30, "effective_density_of_conduction_states_at_300_K_per_cm3": 4e+21, "conduction_bottom_at": "Γ", "distance_to_the_next_conduction_band_of_its_spin_eV": 0.3, "hole_mass_mₑ": 19, "hole_masses_by_direction_mₑ": {"along b": 11, "along a": 16, "normal to the ab plane": "over 50"}, "hole_density_of_states_mass_mₑ": 11, "effective_density_of_valence_states_at_300_K_per_cm3": 8.7e+20, "valence_top_at": "zone-boundary point k = (0.5, 0.5, −0.5)", "distance_to_the_next_valence_band_of_its_spin_eV": 0.88}, "structure": {"cell": {"a": 7.003, "b": 7.019, "c": 8.488, "beta": 108.73}, "sites": [["K", "2a", 0.2092, 0, 0.0542], ["K", "2a", 0.2651, 0.9931, 0.5657], ["Fe", "2a", 0.2387, 0.522, 0.8035], ["Cl", "2a", 0.0079, 0.261, 0.2613], ["Cl", "2a", 0.0258, 0.2604, 0.7441], ["Cl", "2a", 0.4186, 0.5734, 0.0791], ["Cl", "2a", 0.4227, 0.5394, 0.6231]], "relaxed_in": "r²SCAN+U+rVV10 (U = 2.5 eV on Fe)", "starting_structure": "a calculated one from the Alexandria database"}, "ground_state": {"method": "r²SCAN+U+rVV10", "program": "dft", "energy_above_hull_meV_per_atom": 41, "magnetic_order": "antiferromagnetic", "kind_of_order_is_decided_in_this_method": false}, "notes_on_the_results": {"notes": ["The conduction band comes within 0.02 eV of its bottom at the zone-boundary point k = (0.5, 0.5, −0.5) too.", "Electrons, whose edge lies at Γ: 870 mₑ along b, 1700 at 2° from [10−1] and 2200 at 14° from [101], with a harmonic mean of 1400. Their band comes within 0.02 eV of that edge at the zone-boundary point k = (0.5, 0.5, −0.5), where the gap counts as direct. Their density-of-states mass, with all bands and valleys, is 29.6 mₑ. At the edge's own wavevector, the next band of its spin lies 0.34 eV higher. Among the states within 0.1 eV of the edge, that vertical distance falls to about 0.30 eV.", "Holes, whose edge lies at the zone-boundary point k = (0.5, 0.5, −0.5): 10.9 mₑ along b, 16.0 along a and 200 normal to the ab plane, with a harmonic mean of 18.8. Their density-of-states mass, with all bands and valleys, is 10.6 mₑ. At the edge's own wavevector, the next band of its spin lies 1.41 eV lower. Among the states within 0.1 eV of the edge, that vertical distance falls to about 0.88 eV.", "The remaining notes are on the crystal's structure and ground state.", "The crystal's relaxation began in space group P2_1/m with 14 atoms in the primitive cell, and didn't keep that symmetry.", "Another structure of this formula, one built by analogy with a form of K₂CoCl₄, in space group P2_1/c, lies 9 meV per atom below the crystal.", "The magnetic order is undecided, since the lowest states are too close to rank with confidence."], "on_the_method": {"known_error": "We have no test on magnets or on bands as narrow as its electrons' and holes', whose masses depend strongly on the functional and the U, and whose real carriers often hop as small polarons."}}, "run_times": {"this_property": ["r²SCAN+U+rVV10 single point with band energies, 5 runs (14 atoms, 96 k-points, spin-polarised): from 31 s (bands at 40 k-points) to 2.3 min (bands at 320 k-points) on 16 vCPUs, summing to 6.5 min.", "BoltzTraP2, band interpolation and Boltzmann transport (14 atoms, 8 bands, 76 irreducible k-points): 6 s on 4 vCPUs (AMD EPYC).", "Together these used 1.7 vCPU-hours."]}}